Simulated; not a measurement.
{"formula": "MnNi2Pt", "space_group": "I-4m2", "property": "magnetic ground state among collinear orders", "method": {"name": "r²SCAN", "program": "dft", "known_error": "On metals of V to Ni other than oxides and halides in our tests, it told rightly whether a magnet has a net moment or is an antiferromagnet in 82 of 96, made strong magnets' net moments 14% too large on average, and gave moments to 13 of 22 that have no magnetic order. Its competing phases and elements may have used any of our builds. Put on one zero, their energies agreed within 0.13 meV per atom in nine of ten, but about one magnetic run in fifty ended in another state."}, "notes": ["The moments are spins alone, and a site's is that within a sphere whose radius is about 0.4 of its atom's shortest bond.", "A label such as Ni1 counts that element's sites, in the structure's order.", "The values with spin–orbit coupling rest on a further run, with no atom moved and the spins started along c. All the others leave it out.", "Plain r²SCAN's moments in the antiferromagnetic metals that we tested were about right where the measured ones are large, but 1 to 2 μB too high where those are about 2 μB or less. Plain r²SCAN also gives moments, small or large, to many metals that have no magnetic order."], "caution": "Some of these results are doubtful; see the notes after them.", "values": {"magnetic_order": "antiferromagnetic", "kind_of_order_is_decided_in_this_method": true, "net_moment_μB_per_formula_unit": 0.0, "site_moments_μB": {"Mn": [3.72, -3.72], "Ni1": [0.79, -0.79]}, "with_spin_orbit": {"sizes_of_spin_moments_μB": {"Mn": 3.71, "Ni": {"from": 0.0, "to": 0.8}}}, "without_it_on_the_same_k_points": {"sizes_of_spin_moments_μB": {"Mn": 3.73, "Ni": {"from": 0.0, "to": 0.82}}}, "list_of_orders": [{"order": "the ground state's order (spins opposed in none of the Mn–Mn pairs at 3.71 Å, all at 4.52 Å and none at 7.36 Å)", "energy_meV_per_magnetic_atom": -20}, {"order": "parallel spins", "energy_meV_per_magnetic_atom": 0}, {"order": "spins opposed in half of the Mn–Mn pairs at 3.71 Å, 3/4 at 4.52 Å and none at 7.36 Å", "energy_meV_per_magnetic_atom": 11.8}, {"order": "spins opposed in half of the Mn–Mn pairs at 3.71 Å, 1/4 at 4.52 Å and none at 7.36 Å", "energy_meV_per_magnetic_atom": 15.2}, {"order": "spins opposed in all of the Mn–Mn pairs at 3.71 Å, half at 4.52 Å and none at 7.36 Å", "energy_meV_per_magnetic_atom": 24}]}, "structure": {"cell": {"a": 3.678, "c": 7.413}, "sites": [["Mn", "2a", 0, 0, 0], ["Ni", "2b", 0, 0, 0.5], ["Ni", "2c", 0, 0.5, 0.25], ["Pt", "2d", 0, 0.5, 0.75]], "relaxed_in": "r²SCAN", "starting_structure": "a calculated one from the Alexandria database"}, "ground_state": {"method": "r²SCAN", "program": "dft", "energy_above_hull_meV_per_atom": 84}, "notes_on_the_results": {"notes": ["By their coarse meshes of k-points, the list's energies can be several meV off.", "Another structure of this formula, one from OQMD in space group P4/mmm, lies 62 meV per atom below the crystal.", "Spins are parallel out to 3.68 Å, and opposed in all of the Mn–Ni1 pairs at 3.71 Å and in all of the Mn–Mn pairs at 4.53 Å. The spins form alternating (001) layers, 3.7 Å apart.", "This is the lowest state found from eight collinear starts. The list's distances and energies, per magnetic atom, are from rougher runs with fewer k-points, on the structure relaxed from parallel spins. With the two compared states relaxed and with the full k-points, this state lies 28 meV per magnetic atom below parallel spins. The list leaves out further states, from +29 up. The atoms that count as magnetic here are all of the Mn and half of the Ni."]}}